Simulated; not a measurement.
{"formula": "FeCoRh2", "space_group": "P4/mmm", "property": "magnetic moments under pressure", "method": {"name": "r²SCAN, from cells of slightly less and more volume with the shape and atoms relaxed, at 0 K", "program": "dft", "known_error": "In our tests of r²SCAN on three strongly magnetic metals, the net moment's fall with pressure was within 12% of the measured one in two of them, but three times too small in YFe₂, and in 29 crystals whose d ln m/d ln V was 1 or more, another meta-GGA found no magnetic order in half, and typically differed by a factor of two in the rest."}, "notes": ["The remaining notes are on the crystal's structure and ground state.", "r²SCAN puts the magnetic metals Cr, Fe and Co too low in energy beside many of their compounds, so one that has been made can seem unstable, most of all where that element is among its competing phases.", "r²SCAN can give a metal moments that are too large, or that the real one lacks, and can choose the wrong order."], "caution": "The crystal's structure or ground state is in some doubt; see the notes after the results.", "values": {"log_moment_slope_with_log_volume": 0.23, "hydrostatic_bulk_modulus_GPa": 215}, "structure": {"cell": {"a": 4.203, "c": 2.984}, "sites": [["Fe", "1a", 0, 0, 0], ["Co", "1c", 0.5, 0.5, 0], ["Rh", "2e", 0, 0.5, 0.5]], "relaxed_in": "r²SCAN", "starting_structure": "a calculated one from the Open Quantum Materials Database"}, "ground_state": {"method": "r²SCAN", "program": "dft", "energy_above_hull_meV_per_atom": 14, "magnetic_order": "ferromagnetic"}, "notes_on_the_results": {"notes": ["With 2% less and more volume (steps of 0.02 in ln V), and the shape and atoms relaxed, in the same magnetic order, the pressure changes by +4.51 and −4.09 GPa, which is a bulk modulus of 215 GPa. Each 1% of volume changes a by 0.33% and c by 0.34%.", "The integral of the spin density's size, which is 2.05 μB per atom, changes by −0.48% when squeezed and by +0.45% when stretched, so d ln m/d ln V is 0.23. The net moment changes by −0.022 and +0.020 μB per formula unit.", "The remaining notes are on the crystal's structure and ground state.", "The crystal's relaxation moved far from the starting structure.", "The ground state leaves out spin–orbit coupling, which is strong on Rh, and can change or remove the moments, and with them the order and any gap."]}, "run_times": {"this_property": ["r²SCAN relaxation in a fixed cell, 7 runs (4 atoms, 3,872 k-points, spin-polarised, 1 step): 9 to 28 s each on 16 vCPUs, summing to 2.5 min."]}}